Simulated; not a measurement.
{"formula": "Hf2ZrNi3PdAs4", "space_group": "Pm", "property": "plasma frequency and Fermi velocity", "method": {"name": "r²SCAN", "program": "The DFT code and BoltzTraP2 26.3.1", "known_error": "In our tests on 28 metals, its plasma frequencies missed the measured ones by 13% in the median and were mostly too high, most of all in the magnets Fe and FeSn, at 1.7 and 2.6 times the measured."}, "notes": ["BoltzTraP2 interpolated the bands from 819 irreducible k-points. The sums over the Fermi surface are at 300 K, without spin–orbit coupling. The plasma frequency is Drude's, unscreened. All electrons are taken to have one mean free path λ, which isn't calculated. Correlations that make electrons heavier are left out."], "caution": "Some of these results are doubtful; see the notes after them.", "structure": {"cell": {"a": 6.543, "b": 3.811, "c": 7.308, "beta": 90.14}, "sites": [["Hf", "1a", 0, 0, 0], ["Hf", "1b", 0.0614, 0.5, 0.3815], ["Zr", "1a", 0.5133, 0, 0.8724], ["Ni", "1a", 0.9116, 0, 0.6301], ["Ni", "1b", 0.1542, 0.5, 0.7484], ["Ni", "1b", 0.703, 0.5, 0.1284], ["Pd", "1a", 0.3922, 0, 0.2604], ["As", "1a", 0.2827, 0, 0.5825], ["As", "1a", 0.7763, 0, 0.3195], ["As", "1b", 0.2912, 0.5, 0.0543], ["As", "1b", 0.789, 0.5, 0.7919]], "relaxed_in": "r²SCAN", "starting_structure": "a calculated one from the Open Quantum Materials Database"}, "values": {"plasma_frequency_eV": 1.01, "rms_fermi_velocity_1e5_m_per_s": 2.54, "resistivity_times_mean_free_path_1e-16_ohm_m2": 129, "lowest_plasma_frequency_eV": 0.78, "highest_plasma_frequency_eV": 1.23, "resistivity_times_mean_free_path_along_best_axis_1e-16_ohm_m2": 86.6, "resistivity_times_mean_free_path_along_worst_axis_1e-16_ohm_m2": 216}, "ground_state": {"method": "r²SCAN", "program": "dft", "energy_above_hull_meV_per_atom": 28, "magnetic_order": "none"}, "notes_on_the_results": {"notes": ["The plasma frequency is 1.23 eV along b, 0.99 at 6° from [101] and 0.78 at 12° from [10−1], with a root mean square of 1.01. On their own k-mesh, these sums have 0.10 states per eV and atom at the Fermi level.", "The resistivity times λ is 86.6 × 10⁻¹⁶ Ω m² along b, 140 at 11° from [101] and 216 at 17° from [10−1], with a harmonic mean of 129.", "In this method it has few carriers, whose number rests on a slight overlap of the bands, so these figures are only rough."]}, "run_times": {"this_property": ["r²SCAN single point with band energies, 5 runs (11 atoms, 240 k-points): from 31 s (bands at 310 k-points) to 81 s (bands at 819 k-points) on 16 vCPUs (Intel Xeon), summing to 4.9 min.", "BoltzTraP2, band interpolation and Boltzmann transport, 3 runs (11 atoms, 4 bands): from 3 s (120 irreducible k-points) to 4 s (819 irreducible k-points) on 4 vCPUs (AMD EPYC), summing to 10 s.", "Together these used 79 vCPU-minutes."]}}